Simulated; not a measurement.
{"formula": "Zr3NiCuAuAl3", "space_group": "P-6", "property": "relaxed structure and formation energy", "method": {"name": "r²SCAN", "program": "our DFT code", "known_error": "On alloys and other crystals with few anions or none in our tests, it missed measured formation enthalpies by 0.05 eV per atom and volumes by 1.5% on average. Its competing phases and elements may have used one too. Put on one zero, their energies agreed within 0.13 meV per atom in nine of ten, but about one magnetic run in fifty ended in another state."}, "notes": ["A learned potential took the relaxation's first steps, and DFT finished it. No distortion of lower symmetry was looked for, except any that an order of spins or orbitals brings, so the crystal may be unstable against one.", "The values with spin–orbit coupling rest on a further run, with no atom moved. All the others leave it out. In our tests on six compounds, our DFT code and VASP differed by 0.01 eV per atom on average in the coupling's effect on the formation energy.", "The hull is built from a list of measured and predicted phases of these elements, in the same method. Most of those were relaxed by a learned potential and then loosely by DFT, which in a few left the potential's cell as it was.", "In our tests the cohesive energies of 22 transition metals missed by 0.4 eV per atom on average, and a compound carries its elements' errors in proportion.", "The states at the Fermi level are averaged over about 0.1 eV.", "The formation energy is relative to ω-Zr (lower in r²SCAN than its usual form), ferromagnetic fcc Ni, fcc Cu, fcc Au and fcc Al.", "Our list of phases has no other structure of this formula, so none was compared."], "structure": {"cell": {"a": 6.64, "c": 3.998}, "sites": [["Zr", "3j", 0.0114, 0.4104, 0], ["Ni", "1a", 0, 0, 0], ["Cu", "1d", "1/3", "2/3", 0.5], ["Au", "1f", "2/3", "1/3", 0.5], ["Al", "3k", 0.0048, 0.7628, 0.5]], "relaxed_in": "r²SCAN", "before_relaxation": {"source": "a calculated one from the Open Quantum Materials Database", "space_group": "P-6", "cell": {"a": 6.776, "c": 3.886}, "sites": [["Zr", "3j", 0.0154, 0.4098, 0], ["Ni", "1a", 0, 0, 0], ["Cu", "1d", "1/3", "2/3", 0.5], ["Au", "1f", "2/3", "1/3", 0.5], ["Al", "3k", 0.0017, 0.7611, 0.5]]}}, "values": {"formation_energy_eV_per_atom": -0.643, "energy_above_hull_meV_per_atom": 2, "cohesive_energy_eV_per_atom": 5.07, "band_gap_eV": 0.0, "states_at_fermi_level_per_eV_per_atom": 0.39, "unenhanced_sommerfeld_coefficient_mJ_per_K2_per_mol_of_atoms": 0.92, "density_g_per_cm3": 7.33, "volume_Å3_per_atom": 16.96, "magnetic_order": "none", "formation_energy_with_spin_orbit_eV_per_atom": -0.659, "band_gap_with_spin_orbit_eV": 0.0, "states_at_fermi_level_with_spin_orbit_per_eV_per_atom": 0.39, "dimensions_of_bonding": 3, "is_polar": false, "nearest_neighbours_Å": {"Cu–Al": 2.56, "Ni–Al": 2.56, "Au–Al": 2.6, "Zr–Ni": 2.69}, "neighbours": {"Zr": "1 Ni at 2.69 Å, 2 Cu at 2.80 Å, 2 Au at 2.89 Å, 6 Al (2 at 3.03, 2 at 3.09 and 2 at 3.13 Å) and 4 Zr (2 at 3.39 and 2 at 3.60 Å)", "Ni": "6 Al at 2.56 Å and 3 Zr at 2.69 Å", "Cu": "3 Al at 2.56 Å and 6 Zr at 2.80 Å", "Au": "3 Al at 2.60 Å and 6 Zr at 2.89 Å", "Al": "2 Ni at 2.56 Å, 1 Cu at 2.56 Å, 1 Au at 2.60 Å, 2 Al at 2.76 Å and 6 Zr (2 at 3.03, 2 at 3.09 and 2 at 3.13 Å)"}, "shortest_distances_of_other_pairs_Å": {"Cu–Au": 3.83, "Ni–Ni": 4.0, "Cu–Cu": 4.0, "Au–Au": 4.0}, "lowest_mixture_of_other_formulas": [{"formula": "Zr3NiAu2Al3", "space_group": "P-62m", "share_of_atoms": 0.5, "formation_energy_eV_per_atom": -0.721, "structure_is_from": "OQMD"}, {"formula": "Zr3NiCu2Al3", "space_group": "P-62m", "share_of_atoms": 0.5, "formation_energy_eV_per_atom": -0.569, "structure_is_from": "OQMD"}], "energy_above_that_mixture_meV_per_atom": 2}, "notes_on_the_results": {"notes": ["No lower state came from starting with parallel spins."]}, "run_times": {"relaxation_and_ground_state": ["The learned potential PET-OMat, first guess at the structure, which DFT may not use (9 atoms): 6 s on 4 vCPUs (AMD EPYC).", "Our DFT code, r²SCAN single point, 5 runs (9 atoms): from 15 s (243 k-points, light settings) to 43 s (832 k-points) on 4 vCPUs (AMD EPYC), summing to 2.2 min.", "Our DFT code, r²SCAN relaxation (9 atoms, 360 k-points, 6 steps): 14 s on 16 vCPUs (AMD EPYC).", "Our DFT code, r²SCAN single point with band energies (9 atoms, 360 k-points, bands at 186 k-points): 16 s on 16 vCPUs (AMD EPYC).", "Our DFT code, r²SCAN single point with density of states (9 atoms, 200 k-points, 1,600-point k-mesh for the density of states): 11 s on 16 vCPUs (AMD EPYC).", "Our DFT code, r²SCAN+SOC single point with density of states (9 atoms, 200 k-points, 1,600-point k-mesh for the density of states): 33 s on 16 vCPUs (AMD EPYC).", "Together these used 29 vCPU-minutes."]}}